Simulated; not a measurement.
{"formula": "CsLiBaF4", "space_group": "Cmcm", "property": "relaxed structure and formation energy", "method": {"name": "r²SCAN", "program": "dft", "known_error": "On oxides and halides in our tests, it missed measured formation enthalpies by 0.07 eV per atom and volumes by 1% on average. Its competing phases and elements may have used any of our builds. Put on one zero, their energies agreed within 0.13 meV per atom in nine of ten, but about one magnetic run in fifty ended in another state."}, "notes": ["A learned potential took the relaxation's first steps, and DFT finished it. No distortion of lower symmetry was looked for, except any that an order of spins or orbitals brings, so the crystal may be unstable against one.", "The hull is built from a list of measured and predicted phases of these elements, in the same method. Most of those were relaxed by a learned potential and then loosely by DFT, which in a few left the potential's cell as it was.", "A label such as F1 counts that element's sites, in the structure's order.", "The formation energy is relative to bcc Cs, bcc Li, bcc Ba and F₂ molecules.", "Our list of phases has no other structure of this formula, so none was compared.", "The gap of a halide in r²SCAN is typically 25 to 35% too narrow, by our tests."], "values": {"formation_energy_eV_per_atom": -3.469, "energy_above_hull_meV_per_atom": 59, "cohesive_energy_eV_per_atom": 4.58, "band_gap_eV": 6.92, "gap_is_direct": true, "least_direct_gap_eV": 6.92, "density_g_per_cm3": 4.93, "volume_Å3_per_atom": 16.98, "magnetic_order": "none", "dimensions_of_bonding": 3, "is_polar": false, "nearest_neighbours_Å": {"Li–F": 1.88, "Ba–F": 2.66, "Cs–F": 2.87}, "neighbours": {"Cs": "9 F at 2.87 to 3.00 Å", "Li": "5 F (1 at 1.88 and 4 at 2.03 Å) [LiF₅ square pyramid]", "Ba": "9 F at 2.66 to 3.04 Å", "F1": "3 Ba (1 at 2.66 and 2 at 3.04 Å) and 2 Cs at 2.91 Å", "F2": "1 Li at 1.88 Å, 2 Ba at 2.86 Å and 3 Cs (2 at 2.87 and 1 at 2.96 Å)", "F3": "2 Li at 2.03 Å (180° apart), 2 Ba at 2.71 Å and 2 Cs at 3.00 Å"}, "shortest_distances_of_other_pairs_Å": {"Li–Ba": 3.26, "Cs–Li": 3.49}, "lowest_mixture_of_other_formulas": [{"formula": "LiBaF3", "space_group": "Pm-3m", "share_of_atoms": 0.714, "formation_energy_eV_per_atom": -3.796, "structure_is_from": "the Materials Project"}, {"formula": "CsF", "space_group": "Fm-3m", "share_of_atoms": 0.286, "formation_energy_eV_per_atom": -2.856, "structure_is_from": "the Materials Project"}], "energy_above_that_mixture_meV_per_atom": 59}, "structure": {"cell": {"a": 5.697, "b": 14.564, "c": 5.73}, "sites": [["Cs", "4c", 0, 0.0974, 0.25], ["Li", "4c", 0, 0.7654, 0.25], ["Ba", "4c", 0, 0.3736, 0.25], ["F", "4c", 0, 0.5562, 0.25], ["F", "4c", 0, 0.8945, 0.25], ["F", "8d", 0.25, 0.25, 0]], "relaxed_in": "r²SCAN", "before_relaxation": {"source": "a calculated one from the Alexandria database", "space_group": "Cmcm", "cell": {"a": 5.777, "b": 14.797, "c": 5.823}, "sites": [["Cs", "4c", 0, 0.0983, 0.25], ["Li", "4c", 0, 0.766, 0.25], ["Ba", "4c", 0, 0.3731, 0.25], ["F", "4c", 0, 0.5549, 0.25], ["F", "4c", 0, 0.897, 0.25], ["F", "8d", 0.25, 0.25, 0]]}}, "notes_on_the_results": {"notes": ["Through its 5 F, Li shares faces with 2 Ba, edges with 2 Ba, and corners with 4 Li (Li–F–Li 180°). Through its 9 F, Ba shares faces with 2 Li, edges with 2 Li and 2 Ba, and corners with 8 Ba. That count leaves out Cs.", "No moments survive from a start with parallel spins.", "The band gap is direct, at the zone-boundary point k = (0, 1, 0). Here k is in the reciprocal axes of the conventional cell."]}, "run_times": {"relaxation_and_ground_state": ["The learned potential PET-MAD, first guess at the structure, which DFT may not use (14 atoms): 15 s on 4 vCPUs (AMD EPYC).", "r²SCAN single point, 2 runs (14 atoms): 19 s (36 k-points, spin-polarised) and 21 s (160 k-points) on 4 vCPUs (Intel Xeon).", "r²SCAN relaxation (14 atoms, 36 k-points, 5 steps): 17 s on 4 vCPUs (Intel Xeon).", "r²SCAN single point with band energies, 2 runs (14 atoms, 36 k-points): 6 s (bands at 4 k-points) and 20 s (bands at 63 k-points) on 4 vCPUs (Intel Xeon).", "Together these used 6.5 vCPU-minutes."]}}